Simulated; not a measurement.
{"formula": "SrRhSb", "space_group": "P2_1/c", "property": "surface energy and work function", "of": {"face": "(1 0 -1)", "termination": "Rh, with SrSb at 0.88 Å beneath it as cut"}, "method": {"name": "r²SCAN+rVV10 on a slab", "program": "dft", "known_error": "In our r²SCAN tests, work functions were 0.2 eV too low on average and up to 0.7 (37 faces of 16 crystals), and five elements' mean surface energies within 21% of measurement; compounds' are untested."}, "notes": ["The surface stress is rough: in our test on one face of a metal, it went from 0.8 to 1.9 N/m with the mesh and the thickness.", "The cut breaks 12.2 Sr–Sb (3.50 to 3.73 Å), 8.2 Sr–Rh (3.28 to 3.45 Å), 4.1 Rh–Sb (2.56 Å), 2.0 Rh–Rh (2.85 Å) and 2.0 Sr–Sr (3.77 Å) bonds per nm², for the two new faces together.", "The slab is bare and stoichiometric. A learned potential (PET-OMat) chose its cut and starting positions, from which r²SCAN+rVV10 relaxed it. A reconstruction may have been missed, and no other thickness was tried.", "The values leave out spin–orbit coupling."], "caution": "Some of these results are doubtful; see the notes after them.", "values": {"surface_energy_J_per_m2": 0.93, "work_function_eV": 3.36, "tensile_surface_stress_averaged_over_directions_N_per_m": 0.8, "outer_atoms_move_out_from_slab_middle_A": {"Rh": -1.61}}, "structure": {"cell": {"a": 6.576, "b": 6.659, "c": 8.26, "beta": 121.79}, "sites": [["Sr", "4e", 0.2089, 0.1382, 0.4084], ["Rh", "4e", 0.3748, 0.5975, 0.3194], ["Sb", "4e", 0.2593, 0.6336, 0.569]], "relaxed_in": "r²SCAN+rVV10", "starting_structure": "a calculated one from the Alexandria database", "slab": {"atoms": 48, "thickness_A": 12.5, "surface_cell": {"a": 6.66, "b": 14.73, "gamma": 90.0}}}, "ground_state": {"method": "r²SCAN+rVV10", "program": "dft", "energy_above_hull_meV_per_atom": 4, "magnetic_order": "none"}, "notes_on_the_results": {"notes": ["Relaxing forms new Sr–Rh bonds of 2.80 Å in place of severed ones.", "It moves Rh atoms by up to 1.8 Å, so the values are of a face that has rearranged, and may no longer end as it was cut."]}, "run_times": {"this_property": ["The learned potential PET-OMat, first guess at the structure, which DFT may not use (12 atoms): 10 s on 4 vCPUs (Intel Xeon).", "The learned potential PET-OMat, screening and relaxations of candidate slabs, 3 runs (at most 112 atoms): from 50 s (1 face) to 5.8 min (15 faces) on 16 vCPUs (AMD EPYC), summing to 8.1 min.", "r²SCAN+rVV10 relaxation in a fixed cell, 4 runs (cell with vacuum): from 30 s (24 atoms, 30 k-points, 5 steps) to 3.5 min (48 atoms, 18 k-points, 6 steps) on 16 vCPUs, summing to 7.2 min.", "r²SCAN+rVV10 single point, 6 runs: from 43 s (24 atoms, 81 k-points, cell with vacuum) to 3.4 min (48 atoms, 36 k-points, cell with vacuum) on 16 vCPUs, summing to 8.6 min.", "r²SCAN+rVV10 single point (12 atoms, 756 k-points): 2.4 min on 4 vCPUs (Intel Xeon 6975P-C).", "Together these used 6.5 vCPU-hours.", "These runs were for 4 cuts of its faces together."]}}